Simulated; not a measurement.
{"material": "amorphous Sr₀.₇La₀.₃O₀.₇N₀.₃ on monolayer WS₂", "family": "amorphous insulators on monolayer channels", "design": {"channel": "WS2", "host": "Sr", "guest": "La", "share": 0.3, "nitrogen": 0.3}, "what": "one cell of amorphous Sr₀.₇La₀.₃O₀.₇N₀.₃", "formula": "La15Sr35N15O35", "method": "Quenched from the melt with the learned potential PET-MAD, which also gave the vibrations, and relaxed with its cell in r²SCAN (our DFT code). The gap with vibrations is from one snapshot, so its difference from the gap at rest is noisy. A gap is at Γ. It passes over one filled level for every 20 anions, and up to as many empty ones that are spread over fewer than ten atoms. The optical permittivity is from r²SCAN in VASP.", "check_against_measurements": {"summary": "This method failed its check, against 20 barriers for holes by photoemission on MoS₂ and WS₂ of one or more layers. A change of insulator was 1.31 eV off (root mean square), where 0.5 was allowed and predicting no change gives 1.28. The values were 1.0 eV off, and the worst, one each of TiO₂ and ZnO, 2.5 eV. Three changes of channel on silica were 0.95 eV off, against 0.57. Six conduction edges by internal photoemission were from 0.4 eV too low to 1.4 eV too high. These figures are from before hydrogen was tethered to the anions in the melt. The channel's gap, which the barrier for electrons subtracts, is unchecked, as are the density, the permittivity and the bonds.", "properties": {}}, "caveats": ["By our own rule, a cell is partly crystallised if its cations' strongest Bragg peak is over half a perfect crystal's. Glassy ones have 0.15 to 0.4 of it, and some lie between.", "The hybrid's gaps of these glasses can miss those of real films by about 2 eV either way. Silica's is 9.9 eV against a measured 8.9 (Afanas'ev and Stesmans, 2000)."], "quench_ps": 14.1, "partly_crystallised": true, "density_g_cm3": 4.656, "optical_permittivity_zz": 4.456, "gap_ev": {"r2scan": 0.958, "hse06": 1.599, "dielectric_dependent_pbe0": 2.132, "dielectric_dependent_pbe0_with_vibrations": 1.962}, "cations": {"La": {"anions_around": 4.933, "median_bond_angstrom": 2.431}, "Sr": {"anions_around": 4.743, "median_bond_angstrom": 2.532}}, "largest_force_left_ev_angstrom": 0.045, "structure_from_learned_potential": {"lattice_angstrom": [[12.85, 0.0, 0.0], [0.0, 12.85, 0.0], [0.0, 0.0, 12.85]], "sites_fractional": [["Sr", 0.2692, 0.2238, 0.314], ["La", 0.3718, 0.7763, 0.46], ["Sr", 0.6233, 0.3377, 0.9381], ["O", 0.5426, 0.8946, 0.2066], ["La", 0.4494, 0.881, 0.9523], ["N", 0.7063, 0.5324, 0.8626], ["Sr", 0.7185, 0.5431, 0.206], ["La", 0.4592, 0.1583, 0.8038], ["O", 0.2326, 0.2229, 0.9156], ["Sr", 0.8156, 0.042, 0.3392], ["Sr", 0.1953, 0.7673, 0.7209], ["O", 0.596, 0.0757, 0.7252], ["O", 0.3156, 0.0112, 0.93], ["N", 0.6004, 0.6642, 0.1227], ["N", 0.6668, 0.9833, 0.4736], ["Sr", 0.5899, 0.0668, 0.1339], ["O", 0.0955, 0.5581, 0.9306], ["Sr", 0.6551, 0.4397, 0.7008], ["Sr", 0.0811, 0.1709, 0.0963], ["O", 0.5381, 0.034, 0.9534], ["Sr", 0.9997, 0.238, 0.3668], ["La", 0.9815, 0.9198, 0.8159], ["O", 0.8659, 0.1727, 0.4738], ["O", 0.4162, 0.975, 0.4493], ["O", 0.9591, 0.104, 0.2239], ["N", 0.5813, 0.7949, 0.8611], ["O", 0.2693, 0.3646, 0.4321], ["Sr", 0.3743, 0.4531, 0.7383], ["O", 0.1323, 0.7991, 0.8937], ["Sr", 0.3663, 0.9624, 0.2614], ["Sr", 0.006, 0.4647, 0.2046], ["Sr", 0.8617, 0.4563, 0.9665], ["O", 0.5342, 0.7261, 0.4004], ["Sr", 0.4794, 0.6931, 0.7182], ["O", 0.9844, 0.3745, 0.8304], ["O", 0.2253, 0.2893, 0.143], ["Sr", 0.7584, 0.3347, 0.4173], ["O", 0.5101, 0.3242, 0.7825], ["Sr", 0.9144, 0.9599, 0.0937], ["Sr", 0.5408, 0.1106, 0.4049], ["O", 0.0422, 0.6363, 0.6017], ["O", 0.0395, 0.0445, 0.9429], ["O", 0.0526, 0.6413, 0.357], ["Sr", 0.2539, 0.6559, 0.9614], ["La", 0.6678, 0.8403, 0.3588], ["O", 0.9628, 0.9222, 0.4287], ["Sr", 0.1304, 0.3755, 0.968], ["Sr", 0.6979, 0.8231, 0.0739], ["La", 0.9886, 0.0426, 0.5613], ["O", 0.5004, 0.5328, 0.611], ["Sr", 0.1952, 0.7155, 0.2543], ["Sr", 0.752, 0.7131, 0.8137], ["O", 0.9275, 0.4126, 0.3648], ["La", 0.1995, 0.0791, 0.8209], ["N", 0.7747, 0.4708, 0.5539], ["N", 0.3353, 0.7798, 0.0946], ["Sr", 0.2174, 0.2736, 0.5859], ["Sr", 0.6345, 0.5801, 0.4725], ["N", 0.195, 0.4492, 0.6662], ["N", 0.7991, 0.8684, 0.2311], ["N", 0.5872, 0.4361, 0.3412], ["N", 0.3594, 0.8171, 0.6312], ["Sr", 0.07, 0.7894, 0.4956], ["La", 0.0546, 0.5106, 0.7452], ["O", 0.7539, 0.2092, 0.9105], ["O", 0.7512, 0.0291, 0.0488], ["La", 0.2644, 0.002, 0.5571], ["Sr", 0.1737, 0.5265, 0.4795], ["Sr", 0.0958, 0.9851, 0.3062], ["La", 0.9046, 0.5572, 0.483], ["Sr", 0.4201, 0.4735, 0.4376], ["La", 0.4688, 0.713, 0.2116], ["La", 0.3374, 0.1764, 0.0611], ["La", 0.5615, 0.315, 0.2117], ["O", 0.4962, 0.2519, 0.0442], ["N", 0.1383, 0.1214, 0.4634], ["N", 0.3182, 0.1249, 0.6855], ["Sr", 0.5516, 0.6059, 0.9509], ["La", 0.9142, 0.7388, 0.2639], ["O", 0.6795, 0.184, 0.2724], ["N", 0.1074, 0.9313, 0.6614], ["Sr", 0.9281, 0.2035, 0.8515], ["N", 0.8815, 0.0472, 0.7337], ["N", 0.9713, 0.327, 0.0753], ["O", 0.8613, 0.8242, 0.9283], ["O", 0.0519, 0.8205, 0.1541], ["La", 0.7083, 0.0355, 0.8773], ["Sr", 0.9947, 0.7043, 0.9992], ["O", 0.2237, 0.0515, 0.1735], ["O", 0.2202, 0.8555, 0.3788], ["O", 0.7867, 0.6658, 0.3825], ["Sr", 0.5295, 0.9402, 0.614], ["O", 0.4362, 0.1489, 0.2494], ["O", 0.3838, 0.605, 0.8479], ["Sr", 0.8116, 0.2224, 0.1125], ["Sr", 0.743, 0.1071, 0.6095], ["Sr", 0.1877, 0.91, 0.0421], ["O", 0.308, 0.6215, 0.3846], ["O", 0.6999, 0.3793, 0.1088], ["O", 0.8971, 0.6005, 0.1324]]}, "structure_after_r2scan": {"lattice_angstrom": [[13.263, 0.05, -0.253], [0.05, 12.655, -0.52], [-0.253, -0.52, 12.607]], "sites_fractional": [["Sr", 0.2767, 0.2057, 0.3286], ["La", 0.3709, 0.7684, 0.4501], ["Sr", 0.6417, 0.3536, 0.9415], ["O", 0.5204, 0.9009, 0.1064], ["La", 0.4661, 0.8826, 0.9251], ["N", 0.722, 0.521, 0.8631], ["Sr", 0.7318, 0.567, 0.1787], ["La", 0.4706, 0.19, 0.8134], ["O", 0.1924, 0.1956, 0.9346], ["Sr", 0.793, 0.0474, 0.3179], ["Sr", 0.2355, 0.765, 0.7292], ["O", 0.6031, 0.1248, 0.7133], ["O", 0.3175, 0.9999, 0.9566], ["N", 0.5843, 0.6478, 0.0986], ["N", 0.6527, 0.0028, 0.4627], ["Sr", 0.5838, 0.0782, 0.1003], ["O", 0.1141, 0.5522, 0.9593], ["Sr", 0.6502, 0.4342, 0.6905], ["Sr", 0.0837, 0.1622, 0.1056], ["O", 0.543, 0.0415, 0.9091], ["Sr", 0.9991, 0.2271, 0.3833], ["La", 0.9894, 0.8997, 0.8153], ["O", 0.859, 0.167, 0.4702], ["O", 0.3914, 0.0443, 0.4309], ["O", 0.9552, 0.0956, 0.2283], ["N", 0.6108, 0.7906, 0.8555], ["O", 0.2495, 0.3495, 0.4561], ["Sr", 0.3823, 0.4922, 0.7376], ["O", 0.1437, 0.7813, 0.8924], ["Sr", 0.3705, 0.9683, 0.2457], ["Sr", 0.9955, 0.4625, 0.2192], ["Sr", 0.8814, 0.4484, 0.9555], ["O", 0.5375, 0.7327, 0.389], ["Sr", 0.5051, 0.7243, 0.6925], ["O", 0.0047, 0.3688, 0.8229], ["O", 0.23, 0.2877, 0.1598], ["Sr", 0.7585, 0.3248, 0.4093], ["O", 0.5068, 0.3715, 0.8017], ["Sr", 0.9121, 0.9513, 0.085], ["Sr", 0.5417, 0.1519, 0.3874], ["O", 0.0286, 0.6264, 0.614], ["O", 0.0349, 0.0166, 0.959], ["O", 0.0427, 0.6274, 0.3577], ["Sr", 0.2673, 0.6526, 0.9687], ["La", 0.692, 0.8276, 0.398], ["O", 0.961, 0.8859, 0.4284], ["Sr", 0.1329, 0.369, 0.9866], ["Sr", 0.6965, 0.8216, 0.0562], ["La", 0.9832, 0.0271, 0.5684], ["O", 0.5019, 0.5457, 0.6077], ["Sr", 0.188, 0.7037, 0.2643], ["Sr", 0.7722, 0.6945, 0.8052], ["O", 0.9267, 0.4022, 0.3766], ["La", 0.2154, 0.0555, 0.8192], ["N", 0.7581, 0.4779, 0.5462], ["N", 0.3097, 0.7626, 0.1349], ["Sr", 0.2093, 0.2745, 0.6172], ["Sr", 0.6179, 0.5589, 0.452], ["N", 0.2051, 0.4706, 0.6841], ["N", 0.7735, 0.8512, 0.2418], ["N", 0.5522, 0.377, 0.3749], ["N", 0.3761, 0.8431, 0.6178], ["Sr", 0.0795, 0.7738, 0.5113], ["La", 0.0674, 0.5215, 0.7659], ["O", 0.769, 0.2165, 0.9145], ["O", 0.7501, 0.0218, 0.0383], ["La", 0.2577, 0.0064, 0.5477], ["Sr", 0.1532, 0.513, 0.4903], ["Sr", 0.0899, 0.9733, 0.3118], ["La", 0.8913, 0.5575, 0.4879], ["Sr", 0.3962, 0.4574, 0.4557], ["La", 0.4826, 0.7429, 0.1928], ["La", 0.3333, 0.1784, 0.0637], ["La", 0.5576, 0.3253, 0.2006], ["O", 0.488, 0.2538, 0.0187], ["N", 0.1193, 0.1128, 0.4883], ["N", 0.3242, 0.1298, 0.7041], ["Sr", 0.5596, 0.605, 0.9147], ["La", 0.9155, 0.7471, 0.2776], ["O", 0.676, 0.1876, 0.2536], ["N", 0.1122, 0.9279, 0.6691], ["Sr", 0.9464, 0.1956, 0.8639], ["N", 0.88, 0.031, 0.7386], ["N", 0.9732, 0.3173, 0.07], ["O", 0.8798, 0.8048, 0.9282], ["O", 0.0452, 0.8231, 0.1696], ["La", 0.7157, 0.0412, 0.8582], ["Sr", 0.0071, 0.6978, 0.0128], ["O", 0.216, 0.0497, 0.1978], ["O", 0.2152, 0.853, 0.4005], ["O", 0.7814, 0.6492, 0.3723], ["Sr", 0.504, 0.0004, 0.5897], ["O", 0.4391, 0.1489, 0.2211], ["O", 0.3858, 0.6757, 0.8275], ["Sr", 0.8151, 0.224, 0.1108], ["Sr", 0.749, 0.1124, 0.6047], ["Sr", 0.1891, 0.9028, 0.051], ["O", 0.2863, 0.6133, 0.423], ["O", 0.7037, 0.3834, 0.1273], ["O", 0.9042, 0.5981, 0.1287]]}, "run_times": ["r²SCAN and HSE06 on the channel in our DFT code, 2 runs (3 to 12 atoms): 22 to 28 s each on 16 vCPUs (AMD EPYC, Intel Xeon).", "melt, quench and vibrations of the glass with PET-MAD, 6 runs (100 atoms): 1,282 to 2,159 s each on 4 vCPUs (AMD EPYC).", "r²SCAN relaxation of the glass in our DFT code, 6 runs (100 atoms): 199 to 1,052 s each on 16 vCPUs (AMD EPYC, Intel Xeon).", "levels of the glass in our DFT code, once with HSE06 and twice with dielectric-dependent PBE0, 6 runs (100 atoms): 358 to 987 s each on 16 vCPUs (AMD EPYC, Intel Xeon).", "melt and quench of the film with PET-MAD, 16 runs (119 atoms): 1,651 to 2,405 s each on 4 vCPUs (AMD EPYC).", "relaxation of the sheet on the film with PET-MAD and D3, 16 runs (155 atoms): 292 to 1,172 s each on 4 vCPUs (AMD EPYC).", "r²SCAN+rVV10 relaxation of the stack in our DFT code, 16 runs (155 atoms): 101 to 219 s each on 16 vCPUs (AMD EPYC, Intel Xeon)."]}